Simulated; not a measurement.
{"formula": "MgFe2SbO6", "space_group": "P1", "property": "Mössbauer parameters", "of": {"nucleus": "121Sb"}, "method": {"name": "r²SCAN", "program": "dft", "known_error": "In our tests its isomer shifts missed 16 measured ones by 0.5 mm/s on average, and its quadrupole couplings missed 83 measured ones of various elements, three of them Sb's, by 10% in the median."}, "notes": ["The parameters are for atoms at rest. Velocities are for the γ ray of 37.13 keV. They are calculated without the U, on the structure and in the magnetic order that r²SCAN+U gave. The coupling is eQVzz, for the ground level's tabulated quadrupole moment Q of −543 mb (Stone, IAEA, INDC(NDS)-0833, 2021).", "The hyperfine field rests on the calculated magnetic order, leaves out its orbital and dipolar parts, and isn't given as a value. At Sb in Pd₂MnSb it was 15% too large (Phys. Rev. C 13, OSTI 7362589).", "The isomer shift is against InSb, from the density at the nucleus by a straight line that is fitted to the measured shifts of 16 sites. In our tests that line put InSb itself at +0.47 mm/s, and not at zero. How well it ranks similar crystals hasn't been tested.", "Spin–orbit coupling is left out, which can move the gradients at and beside Sb. In our tests it moved some heavy elements' by next to nothing, and Bi's in Bi₂Se₃ by over half.", "The gradients are those of the magnetic state, whose order, uneven filling of the orbitals or slight distortion can give a site a gradient or an asymmetry that the structure's symmetry forbids.", "The remaining notes are on the crystal's structure and ground state.", "In our tests on oxides, the gap in r²SCAN with a U missed measured ones by 0.5 eV on average, and was about as often too wide as too narrow.", "r²SCAN+U can choose the wrong magnetic order, or give one to a crystal that really has none.", "With a U, an order of the d orbitals can distort a crystal far more than it really does."], "caution": "Some of these results are doubtful; see the notes after them.", "structure": {"cell": {"a": 5.172, "b": 5.215, "c": 5.487, "alpha": 61.87, "beta": 62.41, "gamma": 60.36}, "sites": [["Mg", "1a", 0, 0, 0], ["Fe", "1a", 0.2135, 0.2055, 0.3613], ["Fe", "1a", 0.7096, 0.7097, 0.8688], ["Sb", "1a", 0.5047, 0.5047, 0.4846], ["O", "1a", 0.1153, 0.7743, 0.6918], ["O", "1a", 0.3134, 0.6106, 0.1888], ["O", "1a", 0.4134, 0.1139, 0.6874], ["O", "1a", 0.6157, 0.8828, 0.1936], ["O", "1a", 0.7769, 0.415, 0.696], ["O", "1a", 0.8898, 0.305, 0.1978]], "relaxed_in": "r²SCAN+U (U = 2.5 eV on Fe)", "starting_structure": "a calculated one from the Alexandria database"}, "values": {"sites": {"Sb": {"isomer_shift_mm_per_s": 7.41, "quadrupole_coupling_mm_per_s": 0.9, "Vzz_1e21_V_per_m2": -2.06, "asymmetry": 0.45, "Vzz_axis": "towards a neighbouring O", "contact_hyperfine_field_T": null}}}, "ground_state": {"method": "r²SCAN+U", "program": "dft", "energy_above_hull_meV_per_atom": 43, "magnetic_order": "ferrimagnetic"}, "notes_on_the_results": {"notes": ["At Sb the calculation gives a contact hyperfine field of +5.8 T, counted as positive along the crystal's net spin moment.", "By Löwdin's projections, Sb's valence shell holds 1.02 s and 1.81 p electrons, of which the p orbital along the axis of Vzz holds 0.61 electrons, and the two across it 0.60 each on average. These counts move charge from anions to cations, so they compare only between sites with like neighbours, and to about 0.03 electron. In our tests an imbalance of under 0.2 electron followed the gradient poorly. In a few test crystals an s electron was worth about −19 mm/s of shift, and a p electron +1.", "By the DFT code in r²SCAN the crystal is a metal, with moments of up to 3.71 μB, so these values are of another state than the DFT code's in r²SCAN+U.", "The remaining notes are on the crystal's structure and ground state.", "The crystal's structure is within 0.1 Å of space group R3.", "The crystal's relaxation began in space group R3 with 10 atoms in the primitive cell, and didn't keep that symmetry.", "The electrons with a U may settle in several states, and this is the lowest that a search found in this cell."]}, "run_times": {"this_property": ["r²SCAN single point (10 atoms, 100 k-points, spin-polarised): 69 s on 4 vCPUs (AMD EPYC).", "r²SCAN single point, 2 runs (10 atoms, 900 k-points, spin-polarised): 2.5 to 2.7 min each on 16 vCPUs (AMD EPYC).", "r²SCAN single point with electric field gradients, 2 runs (10 atoms, spin-polarised): 4.1 min (12×12×12 k-mesh) and 11 min (3,840 k-points) on 16 vCPUs (AMD EPYC).", "Together these used 5.5 vCPU-hours."]}}